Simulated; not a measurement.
{"formula": "KSi2O3N", "space_group": "P6_322", "property": "band gap", "method": {"name": "HSE06, without phonons or spin–orbit coupling, but for the values that name the coupling", "program": "dft", "known_error": "In our tests on crystals other than halides to which it gave 4 to 6 eV, HSE06 missed 14 measured band gaps by 0.4 eV on average, nearly always too narrow, and 28 edges of absorption by as much, either way."}, "notes": ["HSE06's band edges were sought on its k-mesh, at points where the ground state's bands lie at or near their edges, and where its own levels pointed to a narrower gap. So a place that symmetry doesn't fix is usually taken from those bands, and is only rough.", "Coordinates of k are in the reciprocal axes of the conventional cell."], "structure": {"cell": {"a": 4.965, "c": 9.038}, "sites": [["K", "2b", 0, 0, 0.25], ["Si", "4f", "1/3", "2/3", 0.0694], ["O", "6g", 0.6061, 0, 0], ["N", "2c", "1/3", "2/3", 0.25]], "relaxed_in": "r²SCAN", "starting_structure": "a calculated one, made by putting other elements into a structure from the Materials Project or the Crystallography Open Database and relaxing it with the learned potential PET-OMat"}, "values": {"band_gap_eV": 5.59, "gap_type": "indirect", "valence_top_at": "near k = (0, 0, 0.25)", "conduction_bottom_at": "Γ", "least_direct_gap_eV": 5.67, "least_direct_gap_at": "near k = (0, 0, 0.1)", "band_gap_with_spin_orbit_eV": 5.58}, "ground_state": {"method": "r²SCAN", "program": "dft", "energy_above_hull_meV_per_atom": 14, "band_gap_eV": 4.61, "magnetic_order": "none"}, "notes_on_the_results": {"notes": ["At their nearest, the two edges' k-points lie 0.17 Å⁻¹ apart.", "The gap with spin–orbit coupling is HSE06's, less the 0.01 eV that the coupling takes from the gap in r²SCAN on this structure."]}, "run_times": {"this_property": ["HSE06 single point with band energies (14 atoms, 32 k-points, bands at 5 k-points): 10 s on 16 vCPUs (AMD EPYC).", "r²SCAN+SOC single point with band energies (14 atoms, 75 k-points, with a search for the band edges over many further k-points): 19 s on 16 vCPUs (Intel Xeon).", "Together these used 7.7 vCPU-minutes.", "Of these, the runs added for a study of the band edges with spin–orbit coupling (methods run: r²SCAN+SOC) used 5.1 vCPU-minutes.", "A calculation may also rest on runs that weren't added for it."]}}